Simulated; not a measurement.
{"formula": "LaMgPH2", "space_group": "P4mm", "property": "electric field gradients and quadrupole couplings", "method": {"name": "r²SCAN", "program": "dft", "known_error": "In our tests on 74 crystals, 83 quadrupole couplings of various elements lay typically 10% from the measured ones, and within 25% four times in five, though small ones can be far off."}, "notes": ["The gradients are for atoms at rest. Vzz is the tensor's principal value of largest size. A coupling is the size of eQVzz/h, for the isotope's tabulated quadrupole moment Q (Stone, IAEA, INDC(NDS)-0833, 2021).", "Our tests had no ²H.", "The remaining notes are on the crystal's structure and ground state.", "The gap in r²SCAN is typically 20 to 30% too narrow, by our tests."], "structure": {"cell": {"a": 4.027, "c": 5.356}, "sites": [["La", "1a", 0, 0, 0], ["Mg", "1b", 0.5, 0.5, 0.3844], ["P", "1b", 0.5, 0.5, 0.8561], ["H", "2c", 0.5, 0, 0.3025]], "relaxed_in": "r²SCAN", "starting_structure": "a calculated one from the Alexandria database"}, "values": {"sites": {"La": {"Vzz_1e21_V_per_m2": 22.5, "asymmetry": 0.0, "Vzz_axis": "along c", "isotope": "139La", "quadrupole_coupling_size_MHz": 112, "highest_NQR_line_MHz": 24.0}, "Mg": {"Vzz_1e21_V_per_m2": -1.22, "asymmetry": 0.0, "isotope": "25Mg", "quadrupole_coupling_size_MHz": 5.85, "highest_NQR_line_MHz": 1.76}, "P": {"Vzz_1e21_V_per_m2": 2.84, "asymmetry": 0.0}, "H": {"Vzz_1e21_V_per_m2": 0.32, "asymmetry": 0.39, "isotope": "2H", "quadrupole_coupling_size_MHz": 0.022, "highest_NQR_line_MHz": 0.019}}}, "ground_state": {"method": "r²SCAN", "program": "dft", "energy_above_hull_meV_per_atom": 74, "magnetic_order": "none"}, "run_times": {"this_property": ["r²SCAN single point with electric field gradients (5 atoms, 567 k-points): 9 s on 4 vCPUs (Intel Xeon)."]}}